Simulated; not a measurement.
{"formula": "CePu2O6", "space_group": "P-3m1", "property": "magnetic ground state among collinear orders", "method": {"name": "r²SCAN", "program": "dft", "known_error": "On compounds of Ce, Yb and the actinides in our tests, it told rightly whether a magnet has a net moment or is an antiferromagnet in 29 of 41, and gave moments to 30 of 43 that have no magnetic order."}, "notes": ["The moments are spins alone, and a site's is that within a sphere whose radius is about 0.4 of its atom's shortest bond.", "A label such as O1 counts that element's sites, in the structure's order.", "The values with spin–orbit coupling rest on a further run, with no atom moved and the spins started along c. All the others leave it out. A small change in an actinide's spin doesn't show that the coupling matters little.", "A partly filled 5f shell has several states in r²SCAN, and a calculation can end in one that is up to 0.1 eV per atom above the lowest, with another gap and another ranking of the magnetic orders.", "The moments on plutonium are the spins alone, without the orbital moment, which opposes the spin and is usually as large or larger. The real moments on plutonium, and their order, may be quite different, or they may vanish.", "r²SCAN puts the filled 5f levels of plutonium too high and the empty ones too low, so the real gap may be much wider than r²SCAN's, as it was by 1.5 to 2 eV in our tests of three dioxides.", "With spin–orbit coupling a gap in r²SCAN is usually too narrow, so it needn't be nearer the real one than the gap without."], "caution": "Some of these results are doubtful; see the notes after them.", "structure": {"cell": {"a": 3.814, "c": 9.447}, "sites": [["Ce", "1a", 0, 0, 0], ["Pu", "2d", "1/3", "2/3", 0.3333], ["O", "2c", 0, 0, 0.2537], ["O", "2d", "1/3", "2/3", 0.0845], ["O", "2d", "1/3", "2/3", 0.5863]], "relaxed_in": "r²SCAN", "starting_structure": "a calculated one from the Alexandria database"}, "values": {"magnetic_order": "ferromagnetic", "kind_of_order_is_decided_in_this_method": false, "net_moment_μB_per_formula_unit": 8.0, "magnetisation_T": 0.78, "site_moments_μB": {"Ce": 0.07, "Pu": 3.64, "O1": -0.03}, "with_spin_orbit": {"sizes_of_spin_moments_μB": {"Pu": 3.47}, "net_spin_moment_μB_per_formula_unit": 7.71}, "without_it_on_the_same_k_points": {"sizes_of_spin_moments_μB": {"Pu": 3.64}, "net_spin_moment_μB_per_formula_unit": 8.0}, "list_of_orders": [{"order": "parallel spins", "energy_meV_per_magnetic_atom": 0}, {"order": "spins opposed in none of the Pu–Pu pairs at 3.81 Å, none at 3.84 Å and all at 6.67 Å", "energy_meV_per_magnetic_atom": 0.2}, {"order": "spins opposed in 1/3 of the Pu–Pu pairs at 3.81 Å, 1/6 at 3.84 Å and 1/3 at 6.67 Å", "energy_meV_per_magnetic_atom": 6.9}, {"order": "spins opposed in 2/3 of the Pu–Pu pairs at 3.81 Å, 2/3 at 3.84 Å and 2/3 at 6.67 Å", "energy_meV_per_magnetic_atom": 8.4}]}, "ground_state": {"method": "r²SCAN", "program": "dft", "energy_above_hull_meV_per_atom": 3}, "notes_on_the_results": {"notes": ["By their coarse meshes of k-points, the list's energies can be several meV off.", "The magnetic order is undecided, since the lowest states are too close to rank with confidence. One of them has opposed spins and no net moment, and the values are for another.", "This is the lowest state found from 11 collinear starts. The list's distances and energies, per Pu, are from rougher runs with fewer k-points, on the structure relaxed from parallel spins. With the full k-points, and relaxed only where that promised a gain, the best other state lies 0.2 meV per Pu higher. The gap depends on the order: in r²SCAN and on the same k-points, another state, with opposed spins and no net moment, has a gap that is 0.13 eV wider. The list leaves out further states, from +8.5 up.", "A run with spin–orbit coupling can settle in several states, so it was started both afresh and from the saved density of a run without the coupling. The start from the density gives the values with the coupling, since it ended 139 meV per Pu atom below the fresh start, which had no gap, or one under 0.05 eV. These starts can't rule out a still lower state. Each run that read the density was on the DFT code, and its time includes a repeat of the run that saved it."]}}